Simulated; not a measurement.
{"formula": "Ba2SrRuO6", "space_group": "Fm-3m", "property": "relaxed structure and formation energy", "method": {"name": "r²SCAN", "program": "our DFT code", "known_error": "On oxides and halides in our tests, it missed measured formation enthalpies by 0.07 eV per atom and volumes by 1% on average. Its competing phases and elements may have used any of our builds. Put on one zero, their energies agreed within 0.13 meV per atom in nine of ten, but about one magnetic run in fifty ended in another state."}, "notes": ["A learned potential took the relaxation's first steps, and DFT finished it. No distortion of lower symmetry was looked for, except any that an order of spins or orbitals brings, so the crystal may be unstable against one.", "The hull is built from a list of measured and predicted phases of these elements, in the same method. Most of those were relaxed by a learned potential and then loosely by DFT, which in a few left the potential's cell as it was.", "In our tests the cohesive energies of 22 transition metals missed by 0.4 eV per atom on average, and a compound carries its elements' errors in proportion.", "The states at the Fermi level are averaged over about 0.1 eV.", "The formation energy is relative to bcc Ba, fcc Sr (ferromagnetic in r²SCAN, unlike the real metal; the moments lower that metal by about 8 meV per Sr atom), hcp Ru and O₂ molecules.", "Without a U, r²SCAN can turn an insulating oxide or halide with moments into a metal.", "The calculation leaves out spin–orbit coupling, which is strong on Ru, and can change or remove the moments, and with them the order and any gap.", "r²SCAN can give a metal moments that are too large, or that the real one lacks, and can choose the wrong order."], "caution": "Some of these results are doubtful; see the notes after them.", "structure": {"cell": {"a": 8.546}, "sites": [["Ba", "8c", 0.25, 0.25, 0.25], ["Sr", "4a", 0, 0, 0], ["Ru", "4b", 0.5, 0.5, 0.5], ["O", "24e", 0.2767, 0, 0]], "relaxed_in": "r²SCAN", "before_relaxation": {"source": "a calculated one from the Alexandria database", "space_group": "Fm-3m", "cell": {"a": 8.652}, "sites": [["Ba", "8c", 0.25, 0.25, 0.25], ["Sr", "4a", 0, 0, 0], ["Ru", "4b", 0.5, 0.5, 0.5], ["O", "24e", 0.2759, 0, 0]]}}, "values": {"formation_energy_eV_per_atom": -2.335, "energy_above_hull_meV_per_atom": 14, "cohesive_energy_eV_per_atom": 5.26, "band_gap_eV": 0.0, "states_at_fermi_level_per_eV_per_atom": 0.64, "unenhanced_sommerfeld_coefficient_mJ_per_K2_per_mol_of_atoms": 1.51, "density_g_per_cm3": 5.95, "volume_Å3_per_atom": 15.6, "magnetic_order": "ferromagnetic", "kind_of_order_is_decided_in_this_method": true, "net_moment_μB_per_formula_unit": 2.0, "dimensions_of_bonding": 3, "is_polar": false, "nearest_neighbours_Å": {"Ru–O": 1.91, "Sr–O": 2.36, "Ba–O": 3.03}, "neighbours": {"Ba": "12 O at 3.03 Å [BaO₁₂ cuboctahedron]", "Sr": "6 O at 2.36 Å [SrO₆ octahedron]", "Ru": "6 O at 1.91 Å [RuO₆ octahedron]", "O": "1 Ru at 1.91 Å, 1 Sr at 2.36 Å and 4 Ba at 3.03 Å"}, "shortest_distances_of_other_pairs_Å": {"Ba–Sr": 3.7, "Ba–Ru": 3.7}, "lowest_mixture_of_other_formulas": [{"formula": "Ba3SrRu2O9", "space_group": "C2/c", "share_of_atoms": 0.75, "formation_energy_eV_per_atom": -2.318, "structure_is_from": "the Materials Project"}, {"formula": "BaO2", "space_group": "I4/mmm", "share_of_atoms": 0.15, "formation_energy_eV_per_atom": -2.087, "structure_is_from": "the Materials Project"}, {"formula": "SrO", "space_group": "Fm-3m", "share_of_atoms": 0.1, "formation_energy_eV_per_atom": -2.976, "structure_is_from": "the Materials Project"}], "energy_above_that_mixture_meV_per_atom": 14}, "repeats": [{"of": "relaxation and ground state", "report": ["VASP relaxed Ba₂SrRuO₆ again in r²SCAN, from our DFT code's structure but with its own starting spins, with VASP's own PAW files and energies of the elements. Our DFT code's values are in brackets.", "It has space group Fm-3m, with a = 8.546 Å (8.546 Å). The forces and stress were already within the tolerances, so nothing moved.", "Formation energy: −2.345 eV per atom (−2.335).", "Volume: 15.60 Å³ per atom (15.60).", "Gap: 0.00 eV (0.00).", "Net moment: 2.00 μB per formula unit (2.00).", "Largest site moment: 1.08 μB (1.08).", "Magnetism: undecided, since the lowest states are too close to rank with confidence. One has opposed spins and no net moment, and the results here are for another, which is ferromagnetic, with a net moment of 2.00 μB per formula unit (μ₀M = 0.149 T). The moments within atomic spheres, whose radii are about 0.4 of each atom's shortest bond and so grow with it, are Ru 1.08, O 0.06 μB.", "This is the lowest state found from nine collinear starts. On the structure relaxed from parallel spins, rougher runs with fewer k-points give the states these energies in meV per Ru, by the share of Ru–Ru pairs that are opposed: parallel, 0; 1/4 at 6.04 Å, +3.4; half at 6.04 Å, +11.9; 2/3 at 6.04 Å, +36. With each relaxed and with the full k-points, the best other state of short period (half at 6.04 Å) lies 7.1 meV per Ru higher. An order that turns over less often, as with two layers up and two down, or unevenly, as with one spin in four, lies closer to parallel spins, at +4.7 meV per Ru with the full k-points, but isn't counted as the best other state. The list leaves out the state without moments, which lies at +396.", "The Ru ions lie on a symmetry axis with their d level partly filled. Uniform strains that split it led to no clearly lower state, but no run started from a Jahn–Teller distortion that alternates from ion to ion. So r²SCAN could have missed a gap that needs such a distortion, or an order of the orbitals or charges."], "run_times": {"this_calculation": ["The learned potential PET-OMat, finite-difference Hessian to precondition DFT's relaxation, 2 runs: 10 s (10 atoms) and 13 s (20 atoms) on 4 vCPUs."]}}], "notes_on_the_results": {"notes": ["Through its 12 O, Ba shares faces with 6 Ba, 4 Sr and 4 Ru, and corners with 12 Ba. Through its 6 O, Sr shares faces with 8 Ba, and corners with 6 Ru. Through its 6 O, Ru shares faces with 8 Ba, and corners with 6 Sr.", "Another structure of this formula, one built by analogy with a form of Ba₂SrOsO₆, in space group I4/m, lies 12 meV per atom below the crystal. That structure has a formation energy of −2.347 eV per atom and 15.5 Å³ per atom, and is listed with 10 atoms in its primitive cell. On its own mesh of k-points, that structure's gap is zero in r²SCAN (a full calculation may find another magnetic order, and a gap that differs by about 1 eV).", "The relaxed crystal is itself among the listed phases, one from Alexandria.", "The Ru ions lie on a symmetry axis and, by a rough count from the net moment, may have their d level partly filled. Uniform strains that split it led to no clearly lower state, but no run started from a Jahn–Teller distortion that alternates from ion to ion. So r²SCAN could have missed a gap that needs such a distortion, or an order of the orbitals or charges."]}, "run_times": {"relaxation_and_ground_state": ["The learned potential PET-MAD, first guess at the structure, which DFT may not use (10 atoms): 11 s on 4 vCPUs (AMD EPYC).", "Our DFT code, r²SCAN single point, 11 runs: from 4 s (10 atoms, 6×6×6 k-mesh, light settings) to 15 s (10 atoms, 256 k-points, spin-polarised, light settings) on 4 vCPUs, summing to 92 s.", "Our DFT code, r²SCAN single point, 3 runs (spin-polarised): from 6 s (20 atoms, 108 k-points, light settings) to 17 s (40 atoms, 64 k-points, light settings) on 16 vCPUs (AMD EPYC), summing to 39 s.", "Our DFT code, r²SCAN relaxation, 2 runs (spin-polarised): 6 s (10 atoms, 6×6×6 k-mesh, 3 steps) and 17 s (20 atoms, 108 k-points, 6 steps) on 16 vCPUs (AMD EPYC).", "Our DFT code, r²SCAN single point with band energies (10 atoms, 8×8×8 k-mesh, bands at 68 k-points, spin-polarised): 8 s on 16 vCPUs (AMD EPYC).", "Our DFT code, r²SCAN single point with band energies, 2 runs (10 atoms, 8×8×8 k-mesh, spin-polarised): 14 s (bands at 12 k-points) and 17 s (bands at 11 k-points) on 4 vCPUs (AMD EPYC).", "Together these used 28 vCPU-minutes."]}}